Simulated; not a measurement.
{"formula": "Co2RuIr2", "space_group": "P-3m1", "property": "optical response and colour of a metal", "method": {"name": "r²SCAN", "program": "dft", "known_error": "In our tests on 21 metals, its reflectance near 633 nm missed the measured one by 4 percentage points in the median, but by 19 to 28 in copper, TiN and AuAl₂, and in an earlier test by 38 in VN."}, "notes": ["The spectrum is that of independent particles, without local fields or spin–orbit coupling. The free electrons' damping isn't calculated, but taken as 0.1 eV. The transitions between bands are smeared by 0.1 eV, and their lifetimes, which would smooth peaks and dips, are left out.", "A reflectance is a flat surface's at normal incidence, and the colour is that of its mirror reflection in daylight. They and ε are means over polarisations. The film is free-standing and has that mean ε, and the sunlight is AM1.5G. The sphere is far smaller than the wavelength, and a value for a range is a mean over photon energy.", "These are the figures of the magnetic order that is given, and can change much with that order. The plasma energy and colour can be far off if the moments are false.", "The lowest plasmon is taken as the first energy at which ε₁ rises through zero with an ε₂ under 2, or under 5 if that zero is sharp.", "The remaining notes are on the crystal's structure and ground state.", "r²SCAN puts the magnetic metals Cr, Fe and Co too low in energy beside many of their compounds, so one that has been made can seem unstable, most of all where that element is among its competing phases.", "r²SCAN can give a metal moments that are too large, or that the real one lacks, and can choose the wrong order."], "caution": "The crystal's structure or ground state is in some doubt; see the notes after the results.", "structure": {"cell": {"a": 2.661, "c": 10.542}, "sites": [["Co", "2d", "1/3", "2/3", 0.4113], ["Ru", "1a", 0, 0, 0], ["Ir", "2d", "1/3", "2/3", 0.7913]], "relaxed_in": "r²SCAN", "starting_structure": "a calculated one from the Alexandria database"}, "values": {"unscreened_plasma_energy_of_free_electrons_eV": 6.24, "least_unscreened_plasma_energy_over_polarisations_eV": 3.25, "polarisation_of_plasmon_and_onset": "across c", "lowest_plasmon_eV": null, "interband_onset_eV": null, "reflectance_percent": {"450 nm": 72, "550 nm": 73, "633 nm": 74, "650 nm": 74}, "permittivity_at_633_nm": {"ε1": -21, "ε2": 39}, "interband_ε2": {"0.5 eV": 140, "0.75 eV": 96, "1 eV": 78, "1.25 eV": 61, "1.5 eV": 60, "2 eV": 38, "3 eV": 19, "5 eV": 6.6}, "plasmonic_quality_−ε1/ε2_at_633_nm": 0.53, "colour_CIELAB": {"L*": 88, "a*": 0, "b*": 1, "C*": 1}, "sunlight_absorbed_by_an_opaque_piece_percent": 24, "daylight_through_a_10_nm_film_percent": 9, "width_of_hyperbolic_range_eV": 0.0, "absorption_of_a_small_sphere_in_water_um2_per_um3": {"400 to 700 nm": 7.5, "700 to 1350 nm": 2.1}, "mean_interband_ε2_from_800_to_2500_nm": 83}, "ground_state": {"method": "r²SCAN", "program": "dft", "energy_above_hull_meV_per_atom": 62, "magnetic_order": "antiferromagnetic", "kind_of_order_is_decided_in_this_method": false}, "notes_on_the_results": {"notes": ["The free electrons' plasma energy is 6.24 eV (7.3 across c and 3.3 along c). The plasmon is given for light polarised across c, where the crystal conducts best. That polarisation's ε₁ first rises through zero at 9.66 eV, but with an ε₂ of 3.0 that is too damped to count as a plasmon. With such a loss a zero counts only if its width is under a fifth of its energy, and this one's width is more than that energy. That polarisation has no plasmon up to 24 eV.", "For light polarised across c, the ε₂ of the transitions between bands is already over 1 at 0.3 eV, the lowest energy that is looked at, so no onset is given.", "At 633 nm, depending on the polarisation, it reflects 75% across c and 71% along c, a contrast of 3 points by the unrounded values.", "The absorption of a small sphere of it in water has no strong, clear peak between 0.5 and 5 eV, but rises to 60 μm² per μm³ by 5 eV. The sphere's plasmon needs ε₁ near −3.5 and a small ε₂.", "From 0.3 eV, the lowest energy that is looked at, to 0.44 eV, ε₁ is negative for one polarisation and positive for another. But to count as hyperbolic it has to be larger in size than ε₂ in both, and no such range is 0.05 eV wide. Within that stretch it comes nearest at 0.30 eV, where ε is −519 + 362i across c and 51 + 351i along c.", "The remaining notes are on the crystal's structure and ground state.", "The magnetic order is undecided, since the lowest states are too close to rank with confidence."]}, "run_times": {"this_property": ["r²SCAN single point with independent-particle optics (10 atoms, 900 k-points, 184 bands, k·p interpolation between the k-points, spin-polarised): 1.9 min on 16 vCPUs (AMD EPYC)."]}}